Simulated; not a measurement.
{"fragment": "MoCp(CO)(NO)", "formula": "MoC6H5NO2", "abbreviations": {"Cp": "cyclopentadienyl, C5H5"}, "face": "Mo(321)", "about": "Part of a network of reactions for the thermal atomic layer deposition of Mo on itself. The slab was cut from the crystal at rev-vdW-DF2's lattice (a = 3.149 Å), and is 8.2 Å thick, with its lowest 45% of atoms held. It has narrow (110) terraces, between close-packed steps. In rev-vdW-DF2's tests of this slab with Cl, CO and an adatom, a finer k-mesh than the energies' moved an energy of adsorption by up to 0.02 eV (0.9%), a wider cell (where the site was the same) by 0.010 eV (0.5%), and more held layers by 0.007 eV (0.4%), where the percentages are of those energies' mean size.", "method": "Plane-wave PAW DFT. rev-vdW-DF2 made the structures and vibrations, from starts that learned potentials proposed, and r²SCAN+rVV10, optB88-vdW and RPBE are single points on those structures. optB88-vdW is close kin to rev-vdW-DF2, so their agreement shows little, and RPBE has no dispersion, so it binds large fragments too weakly. A star marks what is adsorbed. Each fragment is alone in its cell on a clean face, where a film that grows is crowded and rough. Energies are electronic, with no zero-point energy unless they say so. The slab is Mo99, with its lowest 45 atoms held, in a cell of 1.67 nm² by 25 Å, with a dipole correction. Its k-mesh is 2×2 shifted for structures and 2×2 shifted for energies, which are extrapolated from a Gaussian smearing of 0.2 eV. Each energy had a search for lower electronic states. rev-vdW-DF2's also tested for a magnet, and the other methods have spin only where it found one. Free molecules and solids were relaxed in rev-vdW-DF2 too, in cells and meshes of their own, and each method has one cutoff for them and the slab. Atoms count as bonded within 1.22 times the sum of their covalent radii plus 0.1 Å, and hollows of different stacking aren't told apart. Wavenumbers are with the slab held still, so by the reduced mass the stretch of a bond to one of its atoms is too low, by up to about half where that atom is much the lighter.", "search": "The learned potential PET-MAD relaxed 112 starts, which were made by docking it at random sites. It then tried 96 changes to the lowest. Another learned potential relaxed 144 more starts. DFT relaxed 4 of the proposed structures.", "known_errors": ["Against 9 binding energies of H, O and small molecules on Ru, Rh and Ir, derived from measurements, the mean absolute error was 0.33 eV (29% of the mean size) in rev-vdW-DF2, 0.49 (43%) in r²SCAN+rVV10, 0.33 (29%) in optB88-vdW and 0.29 (25%) in RPBE. In rev-vdW-DF2, all of them were too strong. RPBE's error is mostly that of NH₃ and two alkanes, which it binds too weakly or not at all. In rev-vdW-DF2, 7 differences between them of over 0.2 eV (0.61 on average) were 25% off, and 100% had the right sign. So rev-vdW-DF2 missed our pass mark (0.2 eV and 25%, with differences under 50% off and 85% right in sign). Trends between faces are barely tested. No measured case had a halogen, a precursor or a large ligand, or was on Mo or a compound.", "In all 26 whole reactions that were checked against tabulated enthalpies (of metal halides, carbonyls and RuO₄), all four methods put the way from the gaseous precursor to the film too far uphill, by a mean 1.6 to 1.9 eV a molecule (47% to 57% of the mean size). Their spread doesn't show this error, and how it's shared among the steps is unknown.", "A random 75 early fragments were searched again, about three times as hard and from another seed. In rev-vdW-DF2 that found a state over 0.1 eV lower (3% of a mean formation energy) in 6 of them, by at most 0.8 eV. The larger ones among them had had about 50 to 65 starts on PET-MAD, where later ones have 112."], "first_starts_that_became_something_else_on_PET-MAD": {"MoCpN(CO)* + O*": 37, "MoH(cyclo[CCHCHCHCH])(CO)(NO)*": 4, "MoCpN* + CO* + O*": 2, "MoOCpN* + CO*": 1, "others": 6}, "formation_energy_eV": {"reaction": "Mo(solid) + 6 CH4(g) + 2 H2O(g) + NH3(g) → MoCp(CO)(NO)* + 13 H2(g)", "rev-vdW-DF2": 4.71, "r²SCAN+rVV10": 5.43, "optB88-vdW": 4.66, "RPBE": 7.76, "range": "3.10 eV, 55% of their mean size (0.77 eV without RPBE)", "signs": "agree"}, "in_rev-vdW-DF2": {"bonded": "Mo to 6 Mo; C to 4 Mo; O to 3 Mo; N to 2 Mo; O to 2 Mo", "bonds_to_the_slab_Å": {"Mo1–Mo(s)": [2.79, 2.8, 2.98, 2.98, 3.17, 3.23], "C12–Mo(s)": [2.19, 2.29, 2.32, 2.35], "O13–Mo(s)": [2.17, 2.26, 2.43], "N14–Mo(s)": [2.02, 2.07], "O15–Mo(s)": [2.09, 2.26]}, "own_bonds_Å": {"Mo1–C2": 2.36, "Mo1–C4": 2.37, "C2–C4": 1.42, "Mo1–C6": 2.33, "C4–C6": 1.43, "Mo1–C8": 2.32, "C6–C8": 1.43, "Mo1–C10": 2.34, "C2–C10": 1.43, "C8–C10": 1.42, "Mo1–C12": 2.13, "C12–O13": 1.44, "Mo1–N14": 2.09, "N14–O15": 1.42}, "bader_charge_e": -2.28, "bader_charges_e": {"Mo1": 0.96, "C2": -0.1, "C4": -0.13, "C6": -0.14, "C8": -0.12, "C10": -0.12, "C12": -0.5, "O13": -1.06, "N14": -0.72, "O15": -0.7}, "work_function_eV": {"clean": 4.46, "with_it": 4.21}, "d_band_centre_of_the_bonded_atoms_when_clean_eV": -0.19, "largest_move_of_a_slab_atom_Å": 0.22, "wavenumbers_cm-1": "49 71 80 129 157 164 183 188 298 324 331 338 351 366 416 422 472 490 565 580 589 767 777 796 813 818 820 825 882 900 992 1000 1046 1050 1109 1244 1350 1352 1405 1417 3122 3133 3143 3149 3159", "structure_Å": "Mo1 0.00 0.00 1.09; C2 0.87 0.87 3.11; H3 1.89 1.24 3.14; C4 -0.29 1.63 2.78; H5 -0.32 2.70 2.59; C6 -1.41 0.74 2.80; H7 -2.44 1.01 2.59; C8 -0.94 -0.56 3.14; H9 -1.55 -1.46 3.22; C10 0.47 -0.49 3.33; H11 1.14 -1.31 3.58; C12 -1.60 -1.18 0.32; O13 -2.09 -2.41 0.87; N14 2.05 0.07 0.67; O15 3.12 -0.39 1.49; Mo(s) -0.28 -0.92 -1.54; Mo(s) 2.04 0.54 -1.35; Mo(s) -2.35 0.66 -0.61; Mo(s) -0.05 2.16 -0.67; Mo(s) -0.17 -2.99 0.06; Mo(s) 2.10 -1.87 0.11; Mo(s) -2.72 -2.22 -1.47; Mo(s) -2.63 -4.43 0.02; Mo(s) 4.62 -0.25 0.05"}, "doubts": ["Some of these results are doubtful; see the notes after them."], "notes_on_the_results": {"doubts": ["In DFT 3 of its 4 starts didn't stay whole, and the lowest of those became MoCpN(CO)* + O*, so this minimum may be a high and short-lived one, whose energy is no guide to how strongly the face binds it."]}, "run_times": ["a search for a fragment's poses with the learned potential PET-MAD (114 atoms): 1,687 s on 16 vCPUs (AMD EPYC).", "relaxations with a learned potential, and not DFT (114 atoms): 44 s on one shared H100.", "rev-vdW-DF2 relaxation of a slab, 5 runs (99 to 114 atoms): 82 to 1,524 s each on 16 vCPUs (AMD EPYC, Intel Xeon).", "rev-vdW-DF2 single point on a slab, with a search for lower electronic states, 3 runs (99 to 114 atoms): 57 to 1,090 s each on 16 vCPUs (AMD EPYC, Intel Xeon).", "r²SCAN+rVV10 single point on a slab, with a search for lower electronic states, 2 runs (99 to 114 atoms): 197 to 324 s each on 16 vCPUs (AMD EPYC).", "optB88-vdW single point on a slab, with a search for lower electronic states, 2 runs (99 to 114 atoms): 86 to 90 s each on 16 vCPUs (AMD EPYC).", "RPBE single point on a slab, with a search for lower electronic states, 2 runs (99 to 114 atoms): 51 to 137 s each on 16 vCPUs (AMD EPYC, Intel Xeon).", "rev-vdW-DF2 force constants of an adsorbate by finite differences in the DFT code, 3 runs (114 atoms): 1,648 to 2,281 s each on 16 vCPUs (AMD EPYC, Intel Xeon)."]}